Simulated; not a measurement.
{"formula": "SrAl4", "space_group": "I4/mmm", "property": "dilute substitutional solute", "of": {"solute": "Sn"}, "method": {"name": "r²SCAN supercell, relaxed in a fixed cell and corrected for its strain", "program": "dft", "known_error": "In pure non-magnetic metals, plain r²SCAN missed 22 measured heats of solution by 0.13 eV on average and up to 0.5, 32 changes of volume by 0.6 Å³ and up to 3.8, with transition metals' the worst, and 18 bindings with a vacancy by 0.07 eV and up to 0.2, and all three heats at saturation were 0.3 to 0.7 eV too high; no compound was checked."}, "notes": ["One atom of Sn took the place of one of Al or Sr in a supercell of 50 atoms that repeats every 10.0 Å, and the atoms were relaxed in the fixed cell. Each of three unlike sites was calculated.", "Only the kinds of vacancy beside the solute were calculated, and the host's commonest may be another.", "An element's sites are numbered in the order in which the structure lists them."], "values": {"replaces": "Al", "site": ["Al", "4e", 0, 0, 0.3833], "heat_of_solution_from_its_element_eV": -0.15, "chemical_potential_of_the_replaced_atom_for_that_heat_from_its_element_eV": -0.2, "heat_of_solution_at_saturation_eV": 0.34, "change_of_volume_Å3_per_solute_atom": 9.3, "strongest_binding_with_a_neighbouring_vacancy_eV": 0.65, "that_vacancy_is_of": "Al"}, "structure": {"cell": {"a": 4.455, "c": 11.208}, "sites": [["Sr", "2a", 0, 0, 0], ["Al", "4d", 0, 0.5, 0.25], ["Al", "4e", 0, 0, 0.3833]], "relaxed_in": "r²SCAN", "starting_structure": "a calculated one from the Materials Project"}, "ground_state": {"method": "r²SCAN", "program": "dft", "energy_above_hull_meV_per_atom": 0, "magnetic_order": "none"}, "notes_on_the_results": {"notes": ["Its heat of solution on Al2 is −0.15 eV, counted from grey Sn (space group Fd-3m), so dissolving it gives off heat. That is for the growth of the host that favours the solute most, with a chemical potential, counted from the element at 0 K, of −0.20 eV for Al, in equilibrium with solid SrAl₂ from the Materials Project. The heat would be −0.03 eV on Al1 and 1.58 eV on Sr, in the growth that favours each. So those differences needn't be site preferences. The Sn prefers the site of Al2 to that of Sr by 2.54 eV where the host is grown poorest in Al, and the site of Al2 to that of Sr by 1.53 eV where it is poorest in Sr. At saturation the heat on Al2 is 0.34 eV, with chemical potentials, counted from the elements at 0 K, of −0.29 eV for Sn and 0.00 eV for Al, in equilibrium with elemental Al and solid SrSn from the Materials Project. The higher the heat at saturation, the less dissolves. r²SCAN puts grey tin about 0.1 eV too low beside the metal, which raises a heat that is counted from it.", "With the Sn on Al2, relaxing moves the nearest atoms: 5 Al by 0.13 Å outwards on average. The Sn ends 0.02 Å off the site, and as nearest neighbours has 5 Al at 2.73 to 2.81 Å. By the cell's stress and the host's bulk modulus, each atom of Sn would swell the crystal by 9.3 Å³, or 42% of a mean atom's volume. This state has no moments, and no run started with one on the solute.", "On Al1 the Sn would change the volume by +9.5 Å³, and has 8 Al at 2.77 to 3.23 Å. On Sr it would change the volume by −0.6 Å³, ends 0.76 Å off the site, and has 6 Al at 3.00 to 3.16 Å.", "Its binding energy with a vacancy of Al2 at 2.62 Å is 0.65 eV, so they attract. There the Sn, which is on Al2, moves 0.15 Å towards the empty site. With other neighbours it is 0.41 eV for Al1 at 2.68 Å. Each is counted from the solute and the vacancy in cells of their own, with every cell corrected for its strain. A lone vacancy takes 0.88 eV on Al2 and 0.92 eV on Al1, in the growth for which the heat of solution is given.", "No site between the atoms was calculated. Each cell was relaxed again after the Sn, or a lone vacancy's neighbour, had been pushed 0.3 Å off its place, so that no symmetry could hold it. That lowered the cell's energy by 0.14 eV for the lone Sn on Sr, and the results above are for that form. A lower form may still have been missed. Zero-point motion and the entropy of vibrations are left out."]}, "run_times": {"this_property": ["Choice of a supercell: 3 s on 16 vCPUs (AMD EPYC).", "r²SCAN single point (5 atoms, 1,440 k-points): 14 s on 16 vCPUs (AMD EPYC).", "r²SCAN single point, 10 runs: from 13 s (5 atoms, 1,440 k-points) to 3.5 min (50 atoms, 144 k-points) on 16 vCPUs (AMD EPYC), summing to 21 min.", "r²SCAN relaxation in a fixed cell, 22 runs (18 k-points): from 19 s (50 atoms, 3 steps) to 62 s (50 atoms, 6 steps) on 16 vCPUs (AMD EPYC), summing to 14 min.", "Together these used 9.5 vCPU-hours.", "Its runs, timed or not, include those on the perfect crystal, but not any shared ones behind its elements' energies and its competing phases."]}}